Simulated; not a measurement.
{"formula": "Gd3Ni13B2", "space_group": "P6/mmm", "property": "plasma frequency and Fermi velocity", "method": {"name": "r²SCAN", "program": "The DFT code and BoltzTraP2 26.3.1", "known_error": "In our tests on 28 metals, its plasma frequencies missed the measured ones by 13% in the median and were mostly too high, most of all in the magnets Fe and FeSn, at 1.7 and 2.6 times the measured."}, "notes": ["BoltzTraP2 interpolated the bands from 490 irreducible k-points. The sums over the Fermi surface are at 300 K, without spin–orbit coupling. The plasma frequency is Drude's, unscreened. All electrons are taken to have one mean free path λ, which isn't calculated. Correlations that make electrons heavier are left out.", "These are the figures of the magnetic order that is given, and can change much with that order.", "The remaining notes are on the crystal's structure and ground state.", "r²SCAN can give a metal moments that are too large, or that the real one lacks, and can choose the wrong order."], "values": {"plasma_frequency_eV": 2.91, "rms_fermi_velocity_1e5_m_per_s": 2.76, "resistivity_times_mean_free_path_1e-16_ohm_m2": 17.9, "lowest_plasma_frequency_eV": 2.71, "highest_plasma_frequency_eV": 3.25, "resistivity_times_mean_free_path_along_best_axis_1e-16_ohm_m2": 14.5, "resistivity_times_mean_free_path_along_worst_axis_1e-16_ohm_m2": 20.3, "spin_polarisation_of_current_percent": -13}, "structure": {"cell": {"a": 4.931, "c": 10.804}, "sites": [["Gd", "1a", 0, 0, 0], ["Gd", "2e", 0, 0, 0.3275], ["Ni", "3g", 0.5, 0, 0.5], ["Ni", "4h", "1/3", "2/3", 0.3197], ["Ni", "6i", 0.5, 0, 0.1336], ["B", "2c", "1/3", "2/3", 0]], "relaxed_in": "r²SCAN", "starting_structure": "a calculated one from the Open Quantum Materials Database"}, "ground_state": {"method": "r²SCAN", "program": "dft", "energy_above_hull_meV_per_atom": 3, "magnetic_order": "ferrimagnetic"}, "notes_on_the_results": {"notes": ["The plasma frequency is 2.71 eV in the ab plane and 3.25 along c, with a root mean square of 2.91.", "The resistivity times λ is 20.3 × 10⁻¹⁶ Ω m² in the ab plane and 14.5 along c, with a harmonic mean of 17.9.", "The mean plasma frequency is 1.92 eV for the majority spin and 2.18 eV for the minority spin, which add in squares. In these sums the two spins have 0.36 and 0.18 states per eV and atom, with root-mean-square velocities of 2.23 and 3.59 × 10⁵ m/s. With one relaxation time, the current's spin polarisation is 13%, in favour of the minority spin."]}, "run_times": {"this_property": ["r²SCAN single point with band energies, 12 runs (18 atoms, 500 k-points, spin-polarised): from 29 s (bands at 42 k-points) to 87 s (bands at 160 k-points) on 16 vCPUs (AMD EPYC), summing to 11 min.", "BoltzTraP2, band interpolation and Boltzmann transport, 4 runs (18 atoms, 21 bands): from 6 s (84 irreducible k-points) to 15 s (490 irreducible k-points) on 4 vCPUs (Intel Xeon), summing to 37 s.", "Together these used 2.9 vCPU-hours."]}}